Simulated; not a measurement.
{"formula": "Ta2AlC", "space_group": "P6_3/mmc", "property": "relaxed structure and ground state", "method": {"name": "LAK", "program": "VASP 6.6.1", "in_general": "The crystal is relaxed with density functional theory in VASP, a plane-wave PAW code, using LAK, a meta-GGA functional, with spin. DFT starts from a learned potential's guess (PET-MAD or PET-OMat) where that lies near the starting structure, and from the starting structure too where the guess goes far. A few collinear magnetic orders are tried wherever a moment survives, and the relaxation keeps the starting symmetry unless such an order lowers it. All this is at 0 K, for perfectly ordered crystals, without zero-point energy, spin–orbit coupling, a Hubbard U or long-range dispersion forces. VASP gives the energies, forces and stresses, and our own optimiser moves the atoms and the cell, with the stress corrected for the finite cutoff."}, "structure": {"cell": {"a": 3.093, "c": 14.012}, "sites": [["Ta", "4f", "1/3", "2/3", 0.5903], ["Al", "2c", "1/3", "2/3", 0.25], ["C", "2a", 0, 0, 0]], "relaxed_in": "LAK", "starting_structure": "a calculated one from the Materials Project", "before_relaxation": {"space_group": "P6_3/mmc", "cell": {"a": 3.08, "c": 13.933}, "sites": [["Ta", "4f", "1/3", "2/3", 0.5899], ["Al", "2c", "1/3", "2/3", 0.25], ["C", "2a", 0, 0, 0]]}}, "values": {"volume_Å3_per_atom": 14.51, "density_g_per_cm3": 11.47, "formation_energy_eV_per_atom": -0.558, "band_gap_eV": 0.0, "magnetic_order": "none"}, "notes_on_the_results": {"notes": ["Relaxed Ta₂AlC: space group P6_3/mmc, 8 atoms in the primitive cell, 14.51 Å³ per atom, 11.47 g/cm³", "Neighbours: Ta has 3 C at 2.19 Å, 3 Al at 2.86 Å and 9 Ta (6 at 3.09 and 3 at 3.10 Å). Al has 6 Ta at 2.86 Å and 6 Al at 3.09 Å [anticuboctahedron]. C has 6 Ta at 2.19 Å [CTa₆ octahedron].", "Formation energy: −0.558 eV per atom, from bcc Ta (space group Im-3m), fcc Al (space group Fm-3m) and graphite (space group P6_3/mmc).", "Magnetism: no moments. No lower state came from starting with parallel spins.", "Band gap (LAK): none, so it is a metal. The density of states at the Fermi level, averaged over about 0.1 eV, is 0.30 per eV per atom."]}, "run_times": {"this_calculation": ["VASP, LAK single point, 4 runs (8 atoms): from 46 s (300 k-points, light settings) to 2.7 min (300 k-points, spin-polarised, light settings) on 4 vCPUs, summing to 7.7 min.", "The learned potential PET-OMat, finite-difference Hessian to precondition DFT's relaxation, 2 runs (8 atoms): 10 s each on 4 vCPUs.", "VASP, LAK relaxation (8 atoms, 300 k-points, 4 steps): 4.6 min on 4 vCPUs (Intel Xeon).", "VASP, LAK relaxation (8 atoms, 507 k-points, 4 steps): 2.3 min on 16 vCPUs (AMD EPYC).", "VASP, LAK single point with band energies (8 atoms, 507 k-points, bands at 114 k-points): 6.0 min on 4 vCPUs (Intel Xeon).", "Together these used 1.9 vCPU-hours."]}}